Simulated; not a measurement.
{"step": "IrH(CO)4* + H* → Ir(CO)4* + H2*", "face": "Ir(111)", "about": "Part of a network of reactions for the thermal atomic layer deposition of Ir on itself. The slab was cut from the crystal at rev-vdW-DF2's lattice (a = 3.859 Å), and is 11.1 Å thick, with its lowest 67% of atoms held. In rev-vdW-DF2's tests of this slab with Cl, CO and an adatom, a finer k-mesh than the energies' moved an energy of adsorption by up to 0.02 eV (1.0%), a wider cell (where the site was the same) by 0.05 eV (2.3%), and more held layers by 0.06 eV (2.9%), where the percentages are of those energies' mean size.", "method": "Plane-wave PAW DFT in our DFT code. rev-vdW-DF2 made the structures and vibrations, from starts that learned potentials proposed, and r²SCAN+rVV10, optB88-vdW and RPBE are single points on those structures. optB88-vdW is close kin to rev-vdW-DF2, so their agreement shows little, and RPBE has no dispersion, so it binds large fragments too weakly. A star marks what is adsorbed. Each fragment is alone in its cell on a clean face, where a film that grows is crowded and rough. Energies are electronic, with no zero-point energy unless they say so. The slab is Ir96, with its lowest 64 atoms held, in a cell of 1.03 nm² by 32.5 Å, with a dipole correction. Its k-mesh is 2×2 shifted for structures and 3×3 shifted for energies, which are extrapolated from a Gaussian smearing of 0.2 eV. Each energy had a search for lower electronic states. rev-vdW-DF2's also tested for a magnet, and the other methods have spin only where it found one. Reactants and products are each at their lowest found, and apart, from runs that aren't among those timed here. For a metal complex that any cycle doses, a whole silane, H2, O2, O3 and N2O, that is only among the forms in which it lands from the gas.", "search": "The learned potential PET-MAD began 36 scans and 80 guesses with the bonds half made, and refined the lowest.", "known_errors": ["Against 9 binding energies of H, O and small molecules on Ru, Rh and Ir, derived from measurements, the mean absolute error was 0.33 eV (29% of the mean size) in rev-vdW-DF2, 0.49 (43%) in r²SCAN+rVV10, 0.33 (29%) in optB88-vdW and 0.29 (25%) in RPBE. In rev-vdW-DF2, all of them were too strong. RPBE's error is mostly that of NH₃ and two alkanes, which it binds too weakly or not at all. In rev-vdW-DF2, 7 differences between them of over 0.2 eV (0.61 on average) were 25% off, and 100% had the right sign. So rev-vdW-DF2 missed our pass mark (0.2 eV and 25%, with differences under 50% off and 85% right in sign). Trends between faces are barely tested. No measured case had a halogen, a precursor or a large ligand, or was on Mo or a compound.", "In all 26 whole reactions that were checked against tabulated enthalpies (of metal halides, carbonyls and RuO₄), all four methods put the way from the gaseous precursor to the film too far uphill, by a mean 1.6 to 1.9 eV a molecule (47% to 57% of the mean size). Their spread doesn't show this error, and how it's shared among the steps is unknown.", "A random 162 steps were searched again on PET-MAD alone, about three times as hard and from another seed. In rev-vdW-DF2 its top was over 0.1 eV lower (about 14% of a typical barrier) in 24, and that much higher in 11. Only 10 of the lower ones were converged saddles that lead to the products, and those were at most 0.5 eV lower.", "As a test of the program alone, VASP made r²SCAN+rVV10 single points on the same structures for 1099 steps of smaller fragments without spin. Its barriers differed from our DFT code's by a mean 0.004 eV (0.6% of their mean size), and by at most 0.03."], "outcome": "Its barrier is unknown, which doesn't show that the step is slow. The search with the potential found no path from these reactants to these products.", "notes": ["IrH(CO)4* has no energy, as it relaxed to IrH(CO)2* + 2 CO*."], "notes_on_the_results": {"doubts": ["Ir(CO)4* has a ligand that touches its Ir only by another atom than the usual C, which is 2.77 Å away."]}, "run_times": ["a search for a fragment's poses with the learned potential PET-MAD (106 atoms): 2,146 s on 16 vCPUs (AMD EPYC).", "a search for a step's saddles with the learned potential PET-MAD (107 atoms): 2,299 s on 16 vCPUs (AMD EPYC)."]}